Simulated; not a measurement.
{"formula": "RhIr2Al3", "space_group": "P4/mmm", "property": "Bader charges", "method": {"name": "r²SCAN, with Bader's analysis of the density", "program": "our DFT code", "known_error": "In our tests on over 100 crystals, our DFT code's and VASP's mean charges of an element differed by 0.01 e in the median, and by about 0.3 e at most, in perchlorates, where our DFT code's match a calculation with all the electrons."}, "notes": ["Sites are numbered by element in the order of the structure's list, and are given only where an element's atoms differ by 0.05 e or more.", "A Bader charge is not an oxidation state: in a salt it's usually smaller, and in an alloy it also counts how the atoms share the space.", "Our own script averages the atoms' charges, and gives any maximum of the density on a bond between two like atoms of a non-metal or metalloid to those atoms.", "Electrons between the atoms, as in an electride, count as an atom's unless the density has a maximum there.", "The values leave out spin–orbit coupling."], "values": {"mean_charges_e": {"Rh": -2.01, "Ir": -2.34, "Al": 2.23}, "charges_of_unlike_sites_e": {"Al1": 2.29, "Al2": 2.2}, "mean_basin_volumes_Å3": {"Rh": 20.9, "Ir": 23.0, "Al": 4.4}}, "structure": {"cell": {"a": 2.987, "c": 8.966}, "sites": [["Rh", "1a", 0, 0, 0], ["Ir", "2g", 0, 0, 0.3325], ["Al", "1d", 0.5, 0.5, 0.5], ["Al", "2h", 0.5, 0.5, 0.1639]], "relaxed_in": "r²SCAN", "starting_structure": "a calculated one from the Alexandria database"}, "ground_state": {"method": "r²SCAN", "program": "our DFT code", "energy_above_hull_meV_per_atom": 1, "magnetic_order": "none"}, "run_times": {"this_property": ["Our DFT code, r²SCAN single point with Bader charges (6 atoms, 1,152 k-points): 15 s on 4 vCPUs (AMD EPYC)."]}}